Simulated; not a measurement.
{"step": "CH2CHCH* → CH2CH* + CH*", "face": "TiN(100)", "about": "Part of a network of reactions for the thermal atomic layer deposition of TiN on itself. The slab was cut from the crystal at rev-vdW-DF2's lattice (a = 4.230 Å), and is 6.4 Å thick, with its lowest 50% of atoms held and N and Ti outermost. In rev-vdW-DF2 it had the lowest surface energy of 6 endings with the film's own formula, of 6 low-index faces that aren't polar, each in its smallest cell. In rev-vdW-DF2's tests of this slab with Cl, CO and an adatom, a finer k-mesh than the energies' moved an energy of adsorption by up to 0.03 eV (1.4%), a wider cell (where the site was the same) by 0.010 eV (0.5%), and more held layers by 0.12 eV (6.2%), where the percentages are of those energies' mean size. Its low work function can bring the program's warning of density in the vacuum, but 7.5 Å more vacuum moved the energies of NH₃, NH₂ and Br by under 0.001 eV (0.1% of their binding). Vibrations are taken on a rigid slab, so by the reduced mass the stretch of a bond to one of its N, other than H's, can be a quarter or more too low.", "method": "Plane-wave PAW DFT in our DFT code. rev-vdW-DF2 made the structures and vibrations, from starts that learned potentials proposed, and r²SCAN+rVV10, optB88-vdW and RPBE are single points on those structures. optB88-vdW is close kin to rev-vdW-DF2, so their agreement shows little, and RPBE has no dispersion, so it binds large fragments too weakly. A star marks what is adsorbed. Each fragment is alone in its cell on a clean face, where a film that grows is crowded and rough. Energies are electronic, with no zero-point energy unless they say so. The slab is Ti48N48, with its lowest 48 atoms held, in a cell of 1.07 nm² by 22.5 Å, with a dipole correction. Its k-mesh is 2×2 shifted for structures and 3×3 for energies, which are extrapolated from a Gaussian smearing of 0.2 eV. Each energy had a search for lower electronic states. rev-vdW-DF2's also tested for a magnet, and the other methods have spin only where it found one. Wavenumbers are with the slab held still, so by the reduced mass the stretch of a bond to one of its atoms is too low, by up to about half where that atom is much the lighter. Reactants and products are each at their lowest found, and apart, from runs that aren't among those timed here. Atoms count as bonded within 1.22 times the sum of their covalent radii plus 0.1 Å, and hollows of different stacking aren't told apart.", "search": "The learned potential PET-MAD began 18 scans and 40 guesses with the bonds half made, and refined the lowest, which it also tried at 24 other places. Another learned potential climbed from 32 copies of the lowest tops. DFT tried 1 of the lowest paths, and a lower one may exist. Moves between sites and conformers are taken to be faster than the step. One calculator jumped between all these structures, which is the likely cause of any warning on its trajectory's energy.", "known_errors": ["Against 15 barriers of small molecules on Ru, Rh, Ir and NiAl, derived from measurements (three are those of functionals that match molecular beams, one of them RPBE), the mean absolute error was 0.41 eV (46% of the mean size) in rev-vdW-DF2, 0.50 (55%) in r²SCAN+rVV10, 0.35 (39%) in optB88-vdW and 0.16 (18%) in RPBE. On average rev-vdW-DF2 put the 7 from the gas 0.56 eV (77%) too low, the 5 splittings on the surface 0.29 eV (31%) too low and the 3 recombinations 0.28 eV (22%) too high. In rev-vdW-DF2, 29 differences between them of over 0.2 eV (0.87 on average) were 58% off, and 86% had the right sign. So rev-vdW-DF2 missed our pass mark (0.2 eV and 25%, with differences under 50% off and 85% right in sign). RPBE met it. Trends between faces are barely tested. No measured case had a halogen, a precursor or a large ligand, or was on Mo or a silicide.", "A random 162 steps were searched again on PET-MAD alone, about three times as hard and from another seed. In rev-vdW-DF2 its top was over 0.1 eV lower (about 14% of a typical barrier) in 24, and that much higher in 11. Only 10 of the lower ones were converged saddles that lead to the products, and those were at most 0.5 eV lower.", "As a test of the program alone, VASP made r²SCAN+rVV10 single points on the same structures for 1099 steps of smaller fragments without spin. Its barriers differed from our DFT code's by a mean 0.004 eV (0.6% of their mean size), and by at most 0.03."], "outcome": "The top is a saddle that was converged on DFT's forces, with a negative curvature along its mode. DFT relaxations from its two sides gave the structures before and after it. Those could stop at 0.05 eV/Å, so either may be a shelf and no true minimum.", "top_above_the_reactants_eV": {"rev-vdW-DF2": 1.62, "r²SCAN+rVV10": 1.91, "optB88-vdW": 1.74, "RPBE": 1.85, "range": "0.29 eV, 16% of their mean size (0.29 eV without RPBE)"}, "reaction_energy_eV": {"rev-vdW-DF2": 1.14, "r²SCAN+rVV10": 1.25, "optB88-vdW": 1.2, "RPBE": 1.26, "range": "0.12 eV, 10% of their mean size (0.11 eV without RPBE)", "signs": "agree"}, "rates": {"about": "By transition-state theory, at kT/h over the highest in free energy of the top and the two sides, with no tunnelling, diffusion or count of equivalent paths. Where two fragments meet, a constant is per site, and is to be multiplied by both coverages. The adsorbate's atoms vibrate harmonically on a rigid slab, with imaginary modes and those under 50 cm⁻¹ raised to that, which understates the entropy of what is loosely bound.", "°C": [200, 300, 400], "forward": {"rev-vdW-DF2_zero_point_change_to_the_top_eV": -0.01, "rev-vdW-DF2_prefactor_over_the_top_at_300_°C_per_s": "2.4e+12", "log10_rate_constant_per_s": {"rev-vdW-DF2": [-4.8, -1.8, 0.4], "r²SCAN+rVV10": [-7.9, -4.3, -1.8], "optB88-vdW": [-6.1, -2.8, -0.5], "RPBE": [-7.2, -3.8, -1.3], "range": [3.1, 2.5, 2.2], "range_without_RPBE": [3.1, 2.5, 2.2]}}, "backward": {"rev-vdW-DF2_zero_point_change_to_the_top_eV": 0.02, "rev-vdW-DF2_prefactor_over_the_top_at_300_°C_per_s": "8.9e+11", "log10_rate_constant_per_s": {"rev-vdW-DF2": [6.6, 7.5, 8.1], "r²SCAN+rVV10": [4.7, 5.9, 6.8], "optB88-vdW": [5.9, 7.0, 7.7], "RPBE": [5.5, 6.6, 7.4], "range": [1.9, 1.6, 1.3], "range_without_RPBE": [1.9, 1.6, 1.3]}}}, "in_rev-vdW-DF2": {"apart": {"CH2CHCH*": "C to 1 Ti (×2)", "CH*": "C to 1 N and 2 Ti", "CH2CH*": "C to 1 Ti"}, "along_the_path": {"before": {"eV_against_the_top_on_the_structures_mesh": -1.48, "parting_C1–C3_Å": 1.43, "bonded": "C to 1 N and 2 Ti; C to 1 Ti"}, "top": {"eV_against_the_top_on_the_structures_mesh": 0.0, "parting_C1–C3_Å": 2.13, "bonded": "C to 1 N and 2 Ti; C to 1 Ti"}, "after": {"eV_against_the_top_on_the_structures_mesh": -0.33, "parting_C1–C3_Å": 3.37, "bonded": "C to 1 N and 3 Ti; C to 1 Ti"}}, "at_the_top": {"bonds_to_the_slab_Å": {"C1–N(s)": [1.4], "C1–Ti(s)": [2.14, 2.38], "C3–Ti(s)": [2.21]}, "own_bonds_Å": {"C1–H2": 1.1, "C3–H4": 1.1, "C3–C5": 1.35, "C5–H6": 1.1, "C5–H7": 1.1}, "bader_charge_e": -0.41, "bader_charges_e": {"C1": -0.02, "H2": 0.03, "C3": -0.31, "H4": -0.0, "C5": -0.1, "H6": -0.01, "H7": 0.01}, "work_function_eV": {"clean": 3.17, "with_it": 3.52}, "d_band_centre_of_the_bonded_atoms_when_clean_eV": 0.79, "largest_move_of_a_slab_atom_Å": 0.18, "wavenumbers_cm-1": "244i 79 128 247 258 372 406 422 771 830 852 928 991 1077 1185 1335 1496 2961 2981 2997 3059", "structure_Å": "C1 0.00 0.00 1.27; H2 0.57 -0.37 2.14; C3 -0.03 1.91 2.22; H4 -1.06 1.91 2.62; C5 0.97 2.21 3.07; H6 2.02 2.18 2.76; H7 0.79 2.50 4.11; Ti(s) 0.12 2.02 0.02; Ti(s) -1.60 -0.50 -0.05; N(s) 0.62 -0.09 0.03"}}, "run_times": ["a search for a fragment's poses with the learned potential PET-MAD (103 atoms): 609 s on 16 vCPUs (Intel Xeon).", "a search for a step's saddles with the learned potential PET-MAD (103 atoms): 1,047 s on 16 vCPUs (AMD EPYC).", "rev-vdW-DF2 search for a saddle and its ends in our DFT code, with the learned potential PET-MAD choosing the steps (103 atoms): 458 s on 16 vCPUs (AMD EPYC).", "rev-vdW-DF2 relaxation of a slab in our DFT code (96 atoms): 72 s on 16 vCPUs (Intel Xeon).", "rev-vdW-DF2 single point on a slab in our DFT code, with a search for lower electronic states, 3 runs (96 to 103 atoms): 50 to 331 s each on 16 vCPUs (AMD EPYC, Intel Xeon).", "r²SCAN+rVV10 single point on a slab in our DFT code, with a search for lower electronic states, 2 runs (96 to 103 atoms): 131 to 266 s each on 16 vCPUs (AMD EPYC, Intel Xeon).", "optB88-vdW single point on a slab in our DFT code, with a search for lower electronic states, 2 runs (96 to 103 atoms): 43 to 105 s each on 16 vCPUs (AMD EPYC, Intel Xeon).", "RPBE single point on a slab in our DFT code, with a search for lower electronic states, 2 runs (96 to 103 atoms): 34 to 47 s each on 16 vCPUs (AMD EPYC, Intel Xeon).", "searches for saddles and their ends with a learned potential, and not DFT (103 atoms): 22 s on one shared H100.", "rev-vdW-DF2 force constants of an adsorbate by finite differences in our DFT code, 2 runs (103 atoms): 279 to 326 s each on 16 vCPUs (AMD EPYC, Intel Xeon)."]}